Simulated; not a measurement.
{"material": "amorphous Ge₅₀Sn₁₀Te₂₃S₁₇", "nominal_atomic_percent": {"Ge": 50.0, "S": 17.0, "Sn": 10.0, "Te": 23.0}, "how_its_cells_were_made": "A learned potential (a NEP) cooled 6 melts of about 100 atoms (starting temperature 1200 K) at 0.7 K/ps, under 0.3 GPa, and another, PET-MAD, annealed them. VASP, in r²SCAN+rVV10 without spin, then relaxed each glass's atoms and volume at 0 K. The melts were cooled under a load, which was chosen to bring six trial glasses near their measured densities. So fast a quench leaves more disorder than a real glass has, and the composition may really crystallise or unmix.", "cell": "Number 4 of 6. One cell's values scatter about the glass's.", "atoms_in_the_cell": {"Ge": 50, "S": 17, "Sn": 10, "Te": 23}, "structure": {"method": "A learned potential's quench, last relaxed in r²SCAN+rVV10 by our DFT code.", "cubic_cell_side_angstrom": 13.808, "positions_angstrom": {"Ge": [[7.38, 3.79, 2.26], [9.66, 0.25, 5.93], [3.61, 13.03, 2.06], [11.82, 3.24, 13.09], [10.35, 5.58, 2.64], [4.06, 4.62, 0.45], [0.26, 9.97, 7.28], [0.11, 5.52, 10.24], [0.05, 0.64, 7.33], [12.91, 11.66, 11.29], [5.61, 5.04, 10.38], [1.85, 6.41, 8.47], [1.63, 5.06, 0.36], [9.96, 2.51, 11.52], [13.44, 1.97, 9.46], [7.43, 2.83, 12.17], [10.28, 13.31, 1.33], [12.41, 7.36, 10.99], [8.07, 0.87, 8.88], [4.73, 1.38, 7.88], [9.05, 6.58, 6.09], [10.43, 6.34, 11.91], [10.8, 10.73, 3.63], [12.93, 12.17, 7.9], [3.86, 8.75, 11.74], [9.4, 8.76, 4.72], [12.5, 12.05, 1.78], [4.05, 2.64, 11.02], [1.46, 1.85, 2.84], [3.44, 11.79, 12.41], [10.32, 4.57, 10.15], [0.35, 4.0, 12.29], [3.93, 3.96, 5.63], [2.3, 6.04, 4.69], [9.28, 6.43, 8.62], [5.75, 5.76, 12.83], [13.39, 0.25, 3.35], [12.36, 8.3, 6.37], [1.16, 7.36, 1.04], [11.07, 12.22, 9.72], [3.25, 1.78, 4.57], [13.28, 9.34, 12.15], [5.94, 11.96, 4.84], [1.72, 8.98, 13.08], [2.12, 0.1, 6.03], [11.23, 0.9, 10.05], [1.71, 13.69, 11.99], [4.31, 2.27, 13.58], [2.32, 9.99, 5.85], [1.54, 2.22, 11.15]], "S": [[0.9, 12.62, 4.6], [12.44, 4.17, 9.02], [7.64, 13.21, 7.17], [2.48, 1.19, 0.87], [10.3, 4.97, 5.03], [6.72, 11.33, 10.39], [5.02, 10.63, 3.09], [4.89, 0.59, 3.55], [6.75, 2.73, 8.4], [2.59, 7.71, 2.75], [0.93, 12.43, 10.16], [1.98, 10.99, 0.24], [5.05, 12.72, 0.1], [6.88, 5.94, 6.02], [4.42, 0.52, 10.08], [10.13, 1.58, 8.06], [11.54, 5.45, 13.69]], "Sn": [[4.8, 9.8, 9.32], [6.63, 3.44, 5.88], [8.68, 8.62, 11.88], [8.6, 11.06, 8.49], [12.42, 7.41, 1.97], [2.24, 10.37, 3.11], [7.03, 11.19, 1.15], [5.64, 8.0, 3.92], [9.07, 2.75, 4.3], [6.83, 13.74, 11.35]], "Te": [[5.79, 8.32, 13.55], [6.73, 1.65, 0.79], [5.05, 4.88, 2.83], [13.14, 9.33, 3.96], [8.12, 5.05, 0.01], [3.78, 7.81, 6.37], [10.81, 2.14, 1.56], [7.02, 7.49, 9.64], [0.48, 4.23, 2.59], [10.92, 11.65, 6.18], [0.02, 6.05, 6.23], [9.19, 12.4, 12.92], [3.79, 11.97, 6.88], [12.55, 1.81, 5.39], [11.41, 9.49, 0.23], [1.4, 9.0, 9.39], [8.54, 7.64, 2.46], [13.09, 13.54, 13.2], [10.8, 8.57, 9.24], [7.18, 9.62, 5.96], [2.94, 3.43, 8.05], [8.35, 13.03, 3.21], [3.27, 6.23, 11.03]]}}, "density": {"method": "The volume that VASP's r²SCAN+rVV10 gave after the learned potential's quench.", "known_error": "It was about 4% under the measured density in 32 chalcogenide glasses and films.", "g_per_cm3": 5.23}, "thermal_conductivity": {"method": "Calculated by the harmonic theory of Allen and Feldman, in r²SCAN+rVV10 without spin, by our plane-wave PAW DFT code. That relaxed the cell's atoms again at its volume, to 0.003 eV/Å, and found its force constants by perturbation theory, at 300 eV and Γ. They were interpolated to 4×4×4 wavevectors. The long-ranged forces of the Born charges are left out in this cell, where the filled and empty levels at that k-point, which may be a defect's, lie within 0.5 eV, and the levels there are smeared by 0.05 eV. A mode's diffusivity sums its couplings to the others by the heat flux, and we gave that sum's delta function a Gaussian's standard deviation of 0.41 meV, which is four spacings of the lower half of the modes. The modes have Bose–Einstein statistics, and the structure is frozen at every temperature. Anharmonicity, the long free paths of sound waves, any electrons' heat and a film's interfaces are left out.", "known_error": "It usually reads low, and it failed its check on changes. For about 35 chalcogenide glasses and films at room temperature, it gave a median of about 0.75 of the measured value, and 0.6 to 1.15 for eight in ten. Most bulk selenides read about 0.7, as did Ge₂Sb₂Te₅, the best-measured film, while one laboratory's films and two Te-rich glasses mostly read high. It followed the changes among bulk Ge–Ga–Se glasses, but among like tellurides it did worse than assuming none. Other temperatures are unchecked, and many such glasses soften or crystallise below 600 K.", "at_300_k_w_per_m_k": 0.225, "along_x_y_and_z_at_300_k_w_per_m_k": [0.227, 0.225, 0.223], "by_temperature_w_per_m_k": {"100 K": 0.2, "150 K": 0.214, "200 K": 0.22, "250 K": 0.223, "300 K": 0.225, "400 K": 0.227, "500 K": 0.228, "600 K": 0.228}}, "run_times": ["r²SCAN+rVV10 relaxation, perturbation theory and Allen–Feldman sums in our DFT code (100 atoms): 662 s on 16 vCPUs (AMD EPYC)."]}